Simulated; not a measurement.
{"formula": "Sr2CaIrO6", "space_group": "P2_1/c", "property": "infrared spectrum", "method": {"name": "r²SCAN, from the harmonic vibrations at Γ and the Born charges, with those charges from Berry phases, and with the electronic permittivity in HSE06", "program": "dft", "known_error": "In our tests of r²SCAN on 200 measured infrared and Raman lines of 41 crystals, half of the frequencies were within 1.6% and nine in ten within 7%, soft ones worst, but no intensity was compared with a measurement; none of those tests was on a magnet."}, "notes": ["In our tests HSE06's electronic permittivity was 5% below the measured one in MnO, and 7 to 25% below PBEsol+U's in four oxides.", "By symmetry, the optical modes are 12Ag + 12Bg, seen in Raman spectra alone; and 17Au + 16Bu, seen in infrared spectra alone.", "Only a few kinds of bond are examined in naming a mode's motion, so it may also stretch others.", "The lines are at their harmonic, transverse frequencies. Stability away from Γ wasn't calculated. Intensities are areas, averaged over directions and for a mole of the formula as it's written. A relative one has the largest as 100, and is null where symmetry forbids the line. Brackets give the direction of the field that is absorbed. Only the main shares of the kinetic energy are given.", "The values leave out spin–orbit coupling.", "The remaining notes are on the crystal's structure and ground state.", "The magnetic orders were compared without spin–orbit coupling, which is strong on Ir, and can change which is lowest.", "r²SCAN can choose the wrong magnetic order, or give one to a crystal that really has none."], "caution": "Some of these results are doubtful; see the notes after them.", "structure": {"cell": {"a": 5.751, "b": 5.856, "c": 9.968, "beta": 124.9}, "sites": [["Sr", "4e", 0.2596, 0.0437, 0.7498], ["Ca", "2a", 0, 0, 0], ["Ir", "2d", 0.5, 0, 0.5], ["O", "4e", 0.1931, 0.0231, 0.2717], ["O", "4e", 0.2702, 0.69, 0.0391], ["O", "4e", 0.3585, 0.2312, 0.0445]], "relaxed_in": "r²SCAN", "starting_structure": "a calculated one from the Materials Project"}, "values": {"infrared_active_lines": 33, "strongest_line_cm-1": 595, "its_intensity_km_per_mol": 1674, "total_intensity_km_per_mol": 9797, "highest_polar_longitudinal_frequency_cm-1": 734, "lines": [{"frequency_cm-1": 80, "symmetry": "Au (∥ b)", "relative_intensity": 0, "raman_active": false, "kinetic_energy": "Sr 50%, Ir 33%"}, {"frequency_cm-1": 99, "symmetry": "Ag", "relative_intensity": null, "raman_active": true, "kinetic_energy": "Sr 89%"}, {"frequency_cm-1": 100, "symmetry": "Bu (⊥ b)", "relative_intensity": 1, "raman_active": false, "kinetic_energy": "Ir 61%, O 20%, Sr 17%", "motion": "shifts IrO₆ groups"}, {"frequency_cm-1": 105, "symmetry": "Au (∥ b)", "relative_intensity": 0, "raman_active": false, "kinetic_energy": "Sr 77%, Ir 17%"}, {"frequency_cm-1": 106, "symmetry": "Bg", "relative_intensity": null, "raman_active": true, "kinetic_energy": "Sr 91%"}, {"frequency_cm-1": 113, "symmetry": "Bu (⊥ b)", "relative_intensity": 3, "raman_active": false, "kinetic_energy": "Sr 76%"}, {"frequency_cm-1": 114, "symmetry": "Ag", "relative_intensity": null, "raman_active": true, "kinetic_energy": "Sr 54%, O 46%"}, {"frequency_cm-1": 120, "symmetry": "Au (∥ b)", "relative_intensity": 0, "raman_active": false, "kinetic_energy": "Ir 46%, Sr 31%", "motion": "shifts IrO₆ groups"}, {"frequency_cm-1": 125, "symmetry": "Ag", "relative_intensity": null, "raman_active": true, "kinetic_energy": "Sr 93%"}, {"frequency_cm-1": 128, "symmetry": "Au (∥ b)", "relative_intensity": 2, "raman_active": false, "kinetic_energy": "Ir 48%, Sr 29%", "motion": "shifts IrO₆ groups"}, {"frequency_cm-1": 131, "symmetry": "Bu (⊥ b)", "relative_intensity": 12, "raman_active": false, "kinetic_energy": "Sr 58%, Ir 28%"}, {"frequency_cm-1": 135, "symmetry": "Bg", "relative_intensity": null, "raman_active": true, "kinetic_energy": "Sr 87%"}, {"frequency_cm-1": 145, "symmetry": "Bu (⊥ b)", "relative_intensity": 12, "raman_active": false, "kinetic_energy": "Sr 63%, Ir 23%"}, {"frequency_cm-1": 147, "symmetry": "Bg", "relative_intensity": null, "raman_active": true, "kinetic_energy": "Sr 88%"}, {"frequency_cm-1": 148, "symmetry": "Au (∥ b)", "relative_intensity": 10, "raman_active": false, "kinetic_energy": "Sr 63%, Ir 26%"}, {"frequency_cm-1": 153, "symmetry": "Bg", "relative_intensity": null, "raman_active": true, "kinetic_energy": "O 93%", "motion": "turns IrO₆ groups"}, {"frequency_cm-1": 168, "symmetry": "Bg", "relative_intensity": null, "raman_active": true, "kinetic_energy": "O 90%", "motion": "turns IrO₆ groups"}, {"frequency_cm-1": 171, "symmetry": "Ag", "relative_intensity": null, "raman_active": true, "kinetic_energy": "O 50%, Sr 50%"}, {"frequency_cm-1": 200, "symmetry": "Ag", "relative_intensity": null, "raman_active": true, "kinetic_energy": "O 93%", "motion": "turns IrO₆ groups"}, {"frequency_cm-1": 234, "symmetry": "Au (∥ b)", "relative_intensity": 11, "raman_active": false, "kinetic_energy": "Ca 70%, O 25%"}, {"frequency_cm-1": 240, "symmetry": "Ag", "relative_intensity": null, "raman_active": true, "kinetic_energy": "O 94%", "motion": "turns IrO₆ groups"}, {"frequency_cm-1": 242, "symmetry": "Bg", "relative_intensity": null, "raman_active": true, "kinetic_energy": "O 85%", "motion": "turns IrO₆ groups"}, {"frequency_cm-1": 251, "symmetry": "Bu (⊥ b)", "relative_intensity": 3, "raman_active": false, "kinetic_energy": "Ca 68%, O 21%"}, {"frequency_cm-1": 257, "symmetry": "Au (∥ b)", "relative_intensity": 3, "raman_active": false, "kinetic_energy": "O 58%, Ca 39%"}, {"frequency_cm-1": 258, "symmetry": "Bu (⊥ b)", "relative_intensity": 30, "raman_active": false, "kinetic_energy": "Ca 68%, O 28%"}, {"frequency_cm-1": 268, "symmetry": "Au (∥ b)", "relative_intensity": 7, "raman_active": false, "kinetic_energy": "Ca 67%, O 25%"}, {"frequency_cm-1": 269, "symmetry": "Bu (⊥ b)", "relative_intensity": 26, "raman_active": false, "kinetic_energy": "Ca 69%, O 26%"}, {"frequency_cm-1": 277, "symmetry": "Au (∥ b)", "relative_intensity": 2, "raman_active": false, "kinetic_energy": "O 58%, Ca 34%", "motion": "bends IrO₆ groups"}, {"frequency_cm-1": 284, "symmetry": "Au (∥ b)", "relative_intensity": 3, "raman_active": false, "kinetic_energy": "O 79%", "motion": "bends IrO₆ groups"}, {"frequency_cm-1": 290, "symmetry": "Bu (⊥ b)", "relative_intensity": 2, "raman_active": false, "kinetic_energy": "O 80%", "motion": "bends IrO₆ groups"}, {"frequency_cm-1": 295, "symmetry": "Bu (⊥ b)", "relative_intensity": 6, "raman_active": false, "kinetic_energy": "O 84%", "motion": "bends IrO₆ groups"}, {"frequency_cm-1": 322, "symmetry": "Au (∥ b)", "relative_intensity": 4, "raman_active": false, "kinetic_energy": "O 81%", "motion": "bends IrO₆ groups"}, {"frequency_cm-1": 338, "symmetry": "Bu (⊥ b)", "relative_intensity": 0, "raman_active": false, "kinetic_energy": "O 68%, Ca 24%", "motion": "bends IrO₆ groups"}, {"frequency_cm-1": 344, "symmetry": "Au (∥ b)", "relative_intensity": 43, "raman_active": false, "kinetic_energy": "O 67%, Ir 26%", "motion": "bends IrO₆ groups"}, {"frequency_cm-1": 351, "symmetry": "Ag", "relative_intensity": null, "raman_active": true, "kinetic_energy": "O 99%", "motion": "bends IrO₆ groups"}, {"frequency_cm-1": 357, "symmetry": "Bu (⊥ b)", "relative_intensity": 36, "raman_active": false, "kinetic_energy": "O 73%, Ir 19%", "motion": "bends IrO₆ groups"}, {"frequency_cm-1": 367, "symmetry": "Bu (⊥ b)", "relative_intensity": 47, "raman_active": false, "kinetic_energy": "O 73%, Ir 19%", "motion": "bends IrO₆ groups"}, {"frequency_cm-1": 371, "symmetry": "Bg", "relative_intensity": null, "raman_active": true, "kinetic_energy": "O 99%", "motion": "bends IrO₆ groups"}, {"frequency_cm-1": 388, "symmetry": "Bu (⊥ b)", "relative_intensity": 4, "raman_active": false, "kinetic_energy": "O 81%", "motion": "bends IrO₆ groups"}, {"frequency_cm-1": 391, "symmetry": "Au (∥ b)", "relative_intensity": 2, "raman_active": false, "kinetic_energy": "O 76%", "motion": "bends IrO₆ groups"}, {"frequency_cm-1": 395, "symmetry": "Bg", "relative_intensity": null, "raman_active": true, "kinetic_energy": "O 100%", "motion": "bends IrO₆ groups"}, {"frequency_cm-1": 397, "symmetry": "Ag", "relative_intensity": null, "raman_active": true, "kinetic_energy": "O 100%", "motion": "bends IrO₆ groups"}, {"frequency_cm-1": 402, "symmetry": "Ag", "relative_intensity": null, "raman_active": true, "kinetic_energy": "O 100%", "motion": "bends IrO₆ groups"}, {"frequency_cm-1": 425, "symmetry": "Bg", "relative_intensity": null, "raman_active": true, "kinetic_energy": "O 100%", "motion": "bends IrO₆ groups"}, {"frequency_cm-1": 430, "symmetry": "Au (∥ b)", "relative_intensity": 0, "raman_active": false, "kinetic_energy": "O 82%", "motion": "bends IrO₆ groups"}, {"frequency_cm-1": 564, "symmetry": "Ag", "relative_intensity": null, "raman_active": true, "kinetic_energy": "O 100%", "motion": "stretches Ir–O antisymmetrically"}, {"frequency_cm-1": 570, "symmetry": "Bg", "relative_intensity": null, "raman_active": true, "kinetic_energy": "O 100%", "motion": "stretches Ir–O antisymmetrically"}, {"frequency_cm-1": 579, "symmetry": "Ag", "relative_intensity": null, "raman_active": true, "kinetic_energy": "O 100%", "motion": "stretches Ir–O antisymmetrically"}, {"frequency_cm-1": 579, "symmetry": "Bu (⊥ b)", "relative_intensity": 29, "raman_active": false, "kinetic_energy": "O 93%", "motion": "stretches Ir–O antisymmetrically"}, {"frequency_cm-1": 581, "symmetry": "Au (∥ b)", "relative_intensity": 99, "raman_active": false, "kinetic_energy": "O 93%", "motion": "stretches Ir–O antisymmetrically"}, {"frequency_cm-1": 595, "symmetry": "Bu (⊥ b)", "relative_intensity": 100, "raman_active": false, "kinetic_energy": "O 93%", "motion": "stretches Ir–O antisymmetrically"}, {"frequency_cm-1": 598, "symmetry": "Au (∥ b)", "relative_intensity": 8, "raman_active": false, "kinetic_energy": "O 92%", "motion": "stretches Ir–O antisymmetrically"}, {"frequency_cm-1": 599, "symmetry": "Bu (⊥ b)", "relative_intensity": 77, "raman_active": false, "kinetic_energy": "O 93%", "motion": "stretches Ir–O antisymmetrically"}, {"frequency_cm-1": 625, "symmetry": "Au (∥ b)", "relative_intensity": 0, "raman_active": false, "kinetic_energy": "O 90%", "motion": "stretches Ir–O antisymmetrically"}, {"frequency_cm-1": 670, "symmetry": "Bg", "relative_intensity": null, "raman_active": true, "kinetic_energy": "O 99%", "motion": "stretches Ir–O antisymmetrically"}, {"frequency_cm-1": 720, "symmetry": "Bg", "relative_intensity": null, "raman_active": true, "kinetic_energy": "O 100%", "motion": "stretches Ir–O symmetrically"}, {"frequency_cm-1": 750, "symmetry": "Ag", "relative_intensity": null, "raman_active": true, "kinetic_energy": "O 100%", "motion": "stretches Ir–O symmetrically"}]}, "ground_state": {"method": "r²SCAN", "program": "dft", "energy_above_hull_meV_per_atom": 0, "magnetic_order": "antiferromagnetic"}, "notes_on_the_results": {"notes": ["The second strongest line, at 581 cm⁻¹, is 99% as strong as the strongest, so a small error could make them change places.", "The Born charges, as means over directions and each element's atoms, are 2.50 for Sr, 3.40 for Ca, 6.21 for Ir and −2.43 for O. A line's dipole needn't follow from the mean Born charges, since their principal values run from −4.13 to −1.52 for O.", "The remaining notes are on the crystal's structure and ground state.", "Without a U, the gap in r²SCAN of a compound with moments on an open d shell can be several times too narrow."]}, "run_times": {"this_property": ["r²SCAN finite-difference Γ-point phonons with their ground state (20 atoms, 150 k-points, spin-polarised): 47 min on 16 vCPUs (AMD EPYC).", "r²SCAN single point with Berry-phase polarisation, 31 runs (20 atoms, 245 k-points, spin-polarised): 2.4 to 8.9 min each on 16 vCPUs, summing to 2.1 h.", "HSE06 single point (20 atoms, 36 k-points, spin-polarised): 59 s on 16 vCPUs (AMD EPYC).", "HSE06 DFPT permittivity and Born charges with their ground state (20 atoms, 36 k-points, spin-polarised): 51 min on 32 vCPUs (AMD EPYC).", "Together these used 74 vCPU-hours."]}}